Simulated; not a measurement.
{"formula": "LiPuOTe", "space_group": "P4/nmm", "property": "band gap", "method": {"name": "HSE06, without phonons or spin–orbit coupling", "program": "dft", "known_error": "We have no test on such magnets, and in our tests on four magnetic dioxides of actinides HSE06 missed the measured gap by 0.3 eV on average."}, "notes": ["Spin–orbit coupling, which is left out, splits a partly filled f shell, and may change this gap markedly.", "The remaining notes are on the crystal's structure and ground state.", "A partly filled 5f shell has several states in r²SCAN, and a calculation can end in one that is up to 0.1 eV per atom above the lowest, with another gap and another ranking of the magnetic orders.", "r²SCAN puts the filled 5f levels of plutonium too high and the empty ones too low, so the real gap may be much wider than r²SCAN's.", "r²SCAN can choose the wrong magnetic order, or give one to a crystal that really has none."], "caution": "The crystal's structure or ground state is in some doubt; see the notes after the results.", "structure": {"origin_choice": 2, "cell": {"a": 4.123, "c": 9.617}, "sites": [["Li", "2a", 0.75, 0.25, 0], ["Pu", "2c", 0.25, 0.25, 0.3808], ["O", "2b", 0.75, 0.25, 0.5], ["Te", "2c", 0.25, 0.25, 0.8133]], "relaxed_in": "r²SCAN", "starting_structure": "a calculated one from the Alexandria database"}, "values": {"band_gap_eV": 2.32, "gap_type": null, "least_direct_gap_eV": null, "band_gap_with_spin_orbit_eV": null}, "ground_state": {"method": "r²SCAN", "program": "dft", "energy_above_hull_meV_per_atom": 31, "band_gap_eV": 0.13, "band_gap_with_spin_orbit_eV": 0.1, "magnetic_order": "ferromagnetic", "kind_of_order_is_decided_in_this_method": false}, "notes_on_the_results": {"notes": ["Whether the gap is direct is left open, since the calculated cell, of 32 atoms, is nearly 4 copies of a smaller one, whose bands it folds together.", "HSE06 with spin–orbit coupling isn't set up here for magnets. The change that the coupling makes in r²SCAN would leave a gap of 2.29 eV, but what it does to this partly filled shell there needn't hold in HSE06.", "The remaining notes are on the crystal's structure and ground state.", "The ground state's moments on plutonium are the spins alone, without the orbital moments that spin–orbit coupling brings. The real moments on plutonium, and their order, may be quite different, or they may vanish.", "The magnetic order is undecided, since an order that lay near or below parallel spins in rougher runs has no final run on this structure.", "The ground state's band edges weren't searched for again with spin–orbit coupling, so its gap with that may be too wide."]}, "run_times": {"this_property": ["HSE06 single point with band energies, 2 runs (32 atoms, 18 k-points, bands at 9 k-points, spin-polarised): 36 to 47 min each on 32 vCPUs (Intel Xeon).", "PBEsol+U single point, 2 runs (32 atoms, 4 k-points, spin-polarised): 76 s to 9.4 min each on 4 vCPUs (Intel Xeon).", "PBEsol+U search for the lowest filling of the orbitals (32 atoms, 4 k-points, spin-polarised, light settings): 22 min on 4 vCPUs (Intel Xeon).", "Together these used 47 vCPU-hours."]}}